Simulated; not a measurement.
{"formula": "C6H15N3O10P2", "space_group": "P2_1", "property": "effective masses", "method": {"name": "r²SCAN+rVV10 without spin–orbit coupling or phonons, as the bare bands' conductivity masses, averaged over each edge's carriers at 300 K", "program": "The DFT code and BoltzTraP2 26.3.1"}, "notes": ["A carrier's mass is the harmonic mean over directions.", "The distance to the next band is the least at one k-point, among the states within 0.1 eV of the edge.", "A density-of-states mass gives the effective density of states at 300 K, and can lie under the conductivity mass where a band isn't parabolic.", "Values are capped at 50 mₑ. A heavier mass is only rough, and the interpolation's noise can make it far too light.", "Coordinates of k are in the reciprocal axes of the conventional cell.", "The remaining notes are on the crystal's structure and ground state.", "In a crystal of molecules, the gap in r²SCAN+rVV10 was typically 35 to 45% narrower than by G₀W₀ in our tests."], "values": {"electron_mass_mₑ": 15, "electron_masses_by_direction_mₑ": {"along b": 7.7, "along a": 17, "normal to the ab plane": "over 50"}, "electron_density_of_states_mass_mₑ": 13, "effective_density_of_conduction_states_at_300_K_per_cm3": 1.2e+21, "conduction_bottom_at": "near k = (0.18, 0, −0.03)", "distance_to_the_next_conduction_band_eV": 0.0, "hole_mass_mₑ": 12, "hole_masses_by_direction_mₑ": {"along b": 4.9, "at 8° from c": 25, "at 8° from the normal to the bc plane": "over 50"}, "hole_density_of_states_mass_mₑ": 8.0, "effective_density_of_valence_states_at_300_K_per_cm3": 5.7e+20, "valence_top_at": "near k = (0.18, 0, −0.03)", "distance_to_the_next_valence_band_eV": 0.0}, "structure": {"cell": {"a": 8.729, "b": 8.878, "c": 8.844, "beta": 110.5}, "sites": [["C", "2a", 0.014, 0, 0.3774], ["C", "2a", 0.0772, 0.7283, 0.7027], ["C", "2a", 0.1452, 0.0951, 0.4254], ["C", "2a", 0.3216, 0.0669, 0.5149], ["C", "2a", 0.3937, 0.5515, 0.4961], ["C", "2a", 0.4239, 0.0659, 0.4048], ["H", "2a", 0.0063, 0.8799, 0.3894], ["H", "2a", 0.014, 0.4101, 0.9789], ["H", "2a", 0.1363, 0.6476, 0.3462], ["H", "2a", 0.1581, 0.8206, 0.7575], ["H", "2a", 0.1571, 0.3325, 0.3952], ["H", "2a", 0.2385, 0.5422, 0.7594], ["H", "2a", 0.2591, 0.9435, 0.2129], ["H", "2a", 0.2798, 0.5895, 0.088], ["H", "2a", 0.2814, 0.0539, 0.9283], ["H", "2a", 0.3354, 0.9583, 0.5763], ["H", "2a", 0.3348, 0.2677, 0.0762], ["H", "2a", 0.3705, 0.153, 0.6073], ["H", "2a", 0.383, 0.8359, 0.3576], ["H", "2a", 0.4042, 0.1687, 0.3333], ["H", "2a", 0.4555, 0.9271, 0.2281], ["P", "2a", 0.0062, 0.1644, 0.9075], ["P", "2a", 0.473, 0.4657, 0.048], ["O", "2a", 0.0145, 0.6452, 0.2751], ["O", "2a", 0.0643, 0.8218, 0.0715], ["O", "2a", 0.099, 0.5484, 0.0478], ["O", "2a", 0.1874, 0.1521, 1.0054], ["O", "2a", 0.3187, 0.6723, 0.4385], ["O", "2a", 0.3334, 0.4231, 0.4802], ["O", "2a", 0.3383, 0.9812, 0.8758], ["O", "2a", 0.4011, 0.6042, 0.1097], ["O", "2a", 0.409, 0.4544, 0.8674], ["O", "2a", 0.4407, 0.321, 0.1329], ["N", "2a", 0.0839, 0.2366, 0.3728], ["N", "2a", 0.1217, 0.5855, 0.7003], ["N", "2a", 0.3764, 0.9349, 0.2933]], "relaxed_in": "r²SCAN+rVV10", "starting_structure": "a measured one from the Crystallography Open Database"}, "ground_state": {"method": "r²SCAN+rVV10", "program": "dft", "energy_above_hull_meV_per_atom": 99, "magnetic_order": "none"}, "notes_on_the_results": {"notes": ["Electrons, whose edge lies at a point near k = (0.18, 0, −0.03): 7.71 mₑ along b, 16.6 along a and 210 normal to the ab plane, with a harmonic mean of 15.4. Their density-of-states mass, with all bands and valleys, is 13.2 mₑ. At the edge's own wavevector, the next band lies 0.13 eV higher. Among the states within 0.1 eV of the edge, that vertical distance falls to zero.", "Holes, whose edge lies at a point near k = (0.18, 0, −0.03): 4.92 mₑ along b, 24.7 at 8° from c and 72 at 8° from the normal to the bc plane, with a harmonic mean of 11.7. Their density-of-states mass, with all bands and valleys, is 7.98 mₑ. At the edge's own wavevector, the next band lies 0.19 eV lower. Among the states within 0.1 eV of the edge, that vertical distance falls to zero."], "on_the_method": {"known_error": "We have no test on crystals of molecules or on bands as narrow as its electrons' and holes', whose masses depend strongly on the functional, and whose real carriers often hop as small polarons."}}, "run_times": {"this_property": ["r²SCAN+rVV10 single point with band energies, 6 runs (72 atoms, 16 k-points): from 15 s (bands at 1 k-point) to 4.0 min (bands at 320 k-points) on 16 vCPUs (AMD EPYC), summing to 12 min.", "BoltzTraP2, band interpolation and Boltzmann transport (72 atoms, 7 bands, 261 irreducible k-points): 3 s on 4 vCPUs (Intel Xeon).", "Together these used 3.2 vCPU-hours."]}}